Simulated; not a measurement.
{"formula": "CaZn2Sb2", "space_group": "P-3m1", "property": "point defect", "of": {"defect": "Li on Zn's site"}, "method": {"name": "r²SCAN+rVV10 supercell at one k-point, searched from several starting structures in PBEsol, corrected for its size, and set against HSE06's band edges", "program": "VASP 6.6.1, with our DFT code for the band edges and the permittivity, and pydefect 0.10.1 for the correction", "known_error": "Twenty-four acceptors' levels were 0.26 eV from measured ones on average, and mostly too deep; formation energies were 0.5 eV off for Schottky and Frenkel pairs, nearly all in halides, and a like calculation of neutral oxygen vacancies was 0.8 eV off."}, "notes": ["Charges from +1 to −1 were calculated, in a supercell of 50 atoms whose images lie 10.7 Å apart. There, at one mean-value k-point, away from Γ, VASP relaxed seven defect structures with PBEsol, and then, with r²SCAN+rVV10, the best at each charge that the defect held. A relaxation stops, often at its first step in the second functional, once it is predicted to gain under 4 meV more in the first or 8 meV in the second, and that gain is counted. One that runs out of steps may have up to 50 meV left. The size correction (after Kumagai and Oba) uses a static permittivity of 19 to 22 by axis, from our DFT code's perturbation theory with r²SCAN. That functional gives this crystal a direct gap of only 0.16 eV, so the permittivity is a rough one, from a coarse k-mesh that avoids the points of high symmetry.", "Only the nearest neighbours are listed, so longer bonds may be left out.", "The remaining notes are on the crystal's structure and ground state.", "With spin–orbit coupling a gap in r²SCAN+rVV10 is usually too narrow, so it needn't be nearer the real one than the gap without."], "caution": "Some of these results are doubtful; see the notes after them.", "structure": {"cell": {"a": 4.42, "c": 7.413}, "sites": [["Ca", "1a", 0, 0, 0], ["Zn", "2d", "1/3", "2/3", 0.3684], ["Sb", "2d", "1/3", "2/3", 0.7422]], "relaxed_in": "r²SCAN+rVV10", "starting_structure": "a measured one from the Crystallography Open Database"}, "values": {"host_band_gap_eV": 0.5, "stable_charges": [0, -1], "transition_levels": [{"charges": "0/-1", "above_valence_band_eV": 0.01, "below_conduction_band_eV": 0.49, "kind": "shallow acceptor"}], "formation_energy_with_fermi_level_at_valence_band_top_eV": {"0": -0.13, "-1": -0.12}, "formation_energy_with_fermi_level_in_mid_gap_eV": -0.37, "growth_for_these_energies": {"favours_the_defect": "most", "chemical_potentials_from_elements_at_0_K_eV": {"Li": -1.08, "Zn": -0.23}, "in_equilibrium_with": ["elemental Sb", "solid Ca₁₁Zn₆Sb₁₂ (structure by analogy)", "solid LiZnSb from the Materials Project"]}}, "ground_state": {"method": "r²SCAN+rVV10", "program": "our DFT code", "energy_above_hull_meV_per_atom": 0, "magnetic_order": "none"}, "notes_on_the_results": {"notes": ["Its formation energy is below zero at every Fermi level, so either the crystal takes up this defect in bulk, or a competing phase that would limit it isn't listed.", "Aligned by the mean electrostatic potential, HSE06's valence-band top lies 0.13 eV below r²SCAN+rVV10's, and its conduction-band bottom 0.24 eV above r²SCAN+rVV10's, whose gap is 0.14 eV with the supercell's settings. Spin–orbit coupling is left out, and may narrow that gap by up to a few tenths of an eV. Unless it is said below, a deep level stays put while those edges move, so its depth changes by that edge's shift.", "The level (0/−1) is shallow: no deeper state of its hole was found by a search that began in PBEsol, and a hydrogen-like model with a calculated band mass of 0.27 free-electron masses binds it by under 0.01 eV.", "At a charge of −1, it has 4 Sb at 2.73 to 2.76 Å and 3 Zn at 3.02 to 3.10 Å, where Zn had 4 Sb at 2.68 to 2.77 Å and 3 Zn at 3.21 Å.", "The remaining notes are on the crystal's structure and ground state.", "In r²SCAN+rVV10, a gap as narrow as this crystal's is often half the real one, or less."]}, "run_times": {"this_property": ["Our DFT code, r²SCAN single point, 2 runs (5 atoms): 6 s (75 k-points) and 7 s (375 k-points) on 4 vCPUs (AMD EPYC).", "Our DFT code, r²SCAN single point with band energies, 3 runs (5 atoms, 240 k-points): from 7 s (bands at 3 k-points) to 18 s (bands at 139 k-points) on 4 vCPUs, summing to 33 s.", "Our DFT code, HSE06 single point (5 atoms, 144 k-points): 20 s on 16 vCPUs (AMD EPYC).", "Our DFT code, HSE06 single point with band energies (5 atoms, 144 k-points, bands at 4 k-points): 43 s on 16 vCPUs (AMD EPYC).", "Our DFT code, r²SCAN single point with band energies (5 atoms, 196 k-points, bands at 4 k-points): 7 s on 4 vCPUs (AMD EPYC).", "Our DFT code, r²SCAN DFPT permittivity and Born charges with their ground state (5 atoms, 75 k-points): 2.3 min on 4 vCPUs (AMD EPYC).", "Our DFT code, r²SCAN DFPT Γ-point phonons with their ground state (5 atoms, 75 k-points): 4.5 min on 4 vCPUs (AMD EPYC).", "pydefect, finite-size charge corrections, 6 runs: 2 s each on 4 vCPUs (AMD EPYC), summing to 12 s.", "Its runs, timed or not, include those on the perfect crystal, and any on an element, but not those behind its hull of competing phases."]}}